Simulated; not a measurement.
{"formula": "CuInTeS", "space_group": "I2_12_12_1", "property": "surface energy and band edges", "of": {"face": "(0 0 1)", "termination": "half a plane of Te, with In at 1.57 Å beneath it as cut"}, "method": {"name": "r²SCAN+rVV10 on a slab, with HSE06 for the band edges that are marked so", "program": "dft", "known_error": "In our tests on ten faces, ionisation energies were on average 0.4 eV off in HSE06 and 0.8 in r²SCAN, and up to 1.1 and 1.7 too low (MgO), and seven faces' affinities 0.3 and 0.4 eV off on average, and up to 0.9 and 1.2; the surface energy is untested."}, "notes": ["Those differ slightly, which adds to the error of any difference between the runs, and can by itself fail a check.", "The cut leaves half of one plane on each side, and a face that ends in a whole plane can have very different values.", "The cut breaks 5.8 Cu–Te (2.59 Å) and 5.8 In–Te (2.76 Å) bonds per nm², for the two new faces together.", "The slab is bare and stoichiometric. A learned potential (PET-OMat) chose its cut and starting positions, from which r²SCAN+rVV10 relaxed it, with its middle held. A reconstruction may have been missed.", "The remaining notes are on the crystal's structure and ground state.", "The ground state's two gaps alone don't show whether spin–orbit coupling has inverted the bands.", "r²SCAN+rVV10 puts Cu's and Ag's filled d levels too high, so such a compound's gap is typically 0.6 to 1.1 eV too narrow, and can close."], "caution": "Some of these results are doubtful; see the notes after them.", "structure": {"cell": {"a": 5.834, "b": 5.889, "c": 11.711}, "sites": [["Cu", "4c", 0, 0.25, 0.1512], ["In", "4c", 0, 0.25, 0.6344], ["Te", "4b", 0.25, 0.4557, 0], ["S", "4a", 0.2295, 0, 0.25]], "relaxed_in": "r²SCAN+rVV10", "starting_structure": "a calculated one, made by putting other elements into a structure from the Materials Project or the Crystallography Open Database and relaxing it with the learned potential PET-OMat", "slab": {"atoms": 64, "thickness_A": 23.4, "surface_cell": {"a": 5.83, "b": 11.78, "gamma": 90.0}}}, "values": {"surface_energy_J_per_m2": 0.57, "ionisation_energy_eV": 4.41, "electron_affinity_eV": 4.2, "ionisation_energy_hse06_eV": 4.68, "electron_affinity_hse06_eV": 3.87, "gap_at_face_eV": 0.21, "tensile_surface_stress_averaged_over_directions_N_per_m": 0.9, "outer_atoms_move_out_from_slab_middle_A": {"Te": -0.06}}, "ground_state": {"method": "r²SCAN+rVV10", "program": "dft", "energy_above_hull_meV_per_atom": 47, "magnetic_order": "none"}, "notes_on_the_results": {"notes": ["Relaxing forms new Te–Te bonds of 2.83 Å.", "It moves In atoms by up to 1.4 Å, so the values are of a face that has rearranged, and may no longer end as it was cut.", "The values leave out spin–orbit coupling, which takes the crystal's gap from 0.21 to 0.12 eV, and can move both band edges. If it inverts the bands, the real face may have states that cross the gap.", "Another cut of this face, which the learned potential puts about as low or lower, wasn't calculated to the end or failed a check."]}, "run_times": {"this_property": ["The learned potential PET-OMat, first guess at the structure, which DFT may not use (8 atoms): 8 s on 4 vCPUs (AMD EPYC).", "The learned potential PET-OMat, screening and relaxations of candidate slabs, 3 runs (at most 128 atoms): from 62 s (1 face) to 5.8 min (14 faces) on 16 vCPUs (AMD EPYC), summing to 8.2 min.", "r²SCAN+rVV10 single point, 13 runs: from 12 s (24 atoms, 9 k-points, cell with vacuum) to 1.8 min (32 atoms, 100 k-points, cell with vacuum) on 16 vCPUs (AMD EPYC), summing to 8.5 min.", "r²SCAN+rVV10 single point (8 atoms, 150 k-points): 28 s on 4 vCPUs (AMD EPYC).", "r²SCAN+rVV10 single point, 7 runs: from 16 s (8 atoms, 140 k-points) to 3.8 min (48 atoms, 15 k-points, cell with vacuum) on 4 vCPUs, summing to 9.1 min.", "r²SCAN+rVV10 single point (48 atoms, 15 k-points, cell with vacuum): 1.7 min on 16 vCPUs (Intel Xeon).", "r²SCAN+rVV10 relaxation in a fixed cell, 2 runs (cell with vacuum, 6 steps): 34 s (24 atoms, 16 k-points) and 81 s (48 atoms, 8 k-points) on 16 vCPUs (AMD EPYC).", "r²SCAN+rVV10 relaxation in a fixed cell (48 atoms, 8 k-points, cell with vacuum, 7 steps): 6 s on one H100 GPU.", "r²SCAN+rVV10 relaxation in a fixed cell (24 atoms, 16 k-points, cell with vacuum, 5 steps): 3.0 min on 4 vCPUs (Intel Xeon Platinum 8488C).", "r²SCAN+rVV10 relaxation in a fixed cell, 4 runs (cell with vacuum): from 49 s (32 atoms, 16 k-points, 6 steps) to 95 s (64 atoms, 8 k-points, 7 steps) on 16 vCPUs (AMD EPYC), summing to 4.7 min.", "r²SCAN+rVV10 single point with band energies, 4 runs (cell with vacuum): from 63 s (32 atoms, 20 k-points, bands at 29 k-points) to 2.8 min (64 atoms, 15 k-points, bands at 18 k-points) on 16 vCPUs (AMD EPYC), summing to 7.8 min.", "r²SCAN+rVV10 single point with band energies, 2 runs (8 atoms, bands at 1 k-point): 9 s (75 k-points) and 13 s (5×5×5 k-mesh) on 4 vCPUs (AMD EPYC).", "HSE06 single point (8 atoms, 75 k-points): 14 s on 16 vCPUs (AMD EPYC).", "HSE06 single point (8 atoms, 75 k-points): 46 s on 16 vCPUs (AMD EPYC).", "HSE06 single point with band energies (8 atoms, 75 k-points, bands at 4 k-points): 24 s on 16 vCPUs (AMD EPYC).", "HSE06 single point, 4 runs (cell with vacuum): from 66 s (24 atoms, 9 k-points) to 4.2 min (48 atoms, 6 k-points) on 16 vCPUs (AMD EPYC), summing to 9.8 min.", "Together these used 13 vCPU-hours and 6 s of an H100.", "These runs were for 5 cuts of its faces together."]}}